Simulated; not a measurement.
{"formula": "C5H8LiNO4", "space_group": "P1", "property": "refractive index and optical absorption", "method": {"name": "r²SCAN+rVV10 by independent particles, moved to HSE06's gap, without excitons, local fields, phonons or spin–orbit coupling", "program": "dft", "known_error": "In our tests on 54 crystals with direct gaps over 1.2 eV, it missed the refractive index measured below the gap by 3% on average, while Abbe numbers were about a quarter too high, and absorption near the edge was often only half the measured."}, "notes": ["Local fields would lower the index and the absorption most for light polarised perpendicular to its layers. In our tests on four layered semiconductors, that index less the one within the layers was 0.2 to 0.6 too high, so a large birefringence may be half the real one, and a small one many times too small or of the wrong sign.", "The onsets share the error of HSE06's gap. In our tests on 19 crystals other than halides to which it gave over 6 eV, HSE06 missed the measured gap, mostly an edge of absorption, by 0.65 eV on average, and was usually too narrow.", "Coordinates of k are in the reciprocal axes of the conventional cell.", "The remaining notes are on the crystal's structure and ground state.", "The gap in r²SCAN+rVV10 is typically 20 to 30% too narrow, by our tests."], "values": {"refractive_index_at_long_wavelengths": 1.61, "electronic_permittivity": 2.58, "refractive_index_at_589_nm": 1.62, "refractive_index_at_589_nm_by_polarisation": {"at 27° from c": 1.59, "nearly perpendicular to the ac plane": 1.62, "at 10° from a": 1.66}, "birefringence_at_long_wavelengths": 0.066, "birefringence_at_589_nm": 0.07, "abbe_number": 64, "onset_of_direct_absorption_at_1_per_μm_eV": 6.92, "onset_above_band_gap_eV": 0.08, "onset_of_direct_absorption_at_10_per_μm_eV": 7.21, "direct_absorption_at_589_nm_per_μm": 0, "efficiency_of_an_ideal_solar_cell_0.5_μm_thick_by_direct_absorption_percent": 0.0}, "structure": {"cell": {"a": 5.277, "b": 7.796, "c": 7.805, "alpha": 90.2, "beta": 106.76, "gamma": 95.83}, "sites": [["Li", "1a", 0.0015, 0.0018, -0.0043], ["Li", "1a", 0.2017, 0.5228, 0.4425], ["C", "1a", 0.1138, 0.8773, 0.3643], ["C", "1a", 0.181, 0.3556, 0.0857], ["C", "1a", 0.3327, 0.6692, 0.9114], ["C", "1a", 0.4161, 0.8572, 0.8875], ["C", "1a", 0.4639, 0.394, 0.0715], ["C", "1a", 0.5355, 0.587, 0.0595], ["C", "1a", 0.6825, 0.187, 0.5189], ["C", "1a", 0.7002, 0.3813, 0.5472], ["C", "1a", 0.8687, 0.9321, 0.4096], ["C", "1a", 0.9149, 0.1232, 0.4674], ["O", "1a", 0.0219, 0.2504, 0.971], ["O", "1a", 0.1254, 0.4325, 0.2078], ["O", "1a", 0.1667, 0.9427, 0.2313], ["O", "1a", 0.2351, 0.9592, 0.8536], ["O", "1a", 0.2493, 0.7747, 0.4682], ["O", "1a", 0.515, 0.44, 0.5948], ["O", "1a", 0.6535, 0.9041, 0.8979], ["O", "1a", 0.8899, 0.4762, 0.5181], ["N", "1a", 0.5006, 0.2954, 0.9189], ["N", "1a", 0.8088, 0.8225, 0.5521], ["H", "1a", 0.097, 0.1458, 0.5792], ["H", "1a", 0.1384, 0.6584, 0.9365], ["H", "1a", 0.3057, 0.6045, 0.7816], ["H", "1a", 0.3886, 0.1749, 0.8965], ["H", "1a", 0.4538, 0.3588, 0.7994], ["H", "1a", 0.495, 0.1498, 0.4143], ["H", "1a", 0.545, 0.646, 0.1887], ["H", "1a", 0.6015, 0.3501, 0.1925], ["H", "1a", 0.657, 0.1276, 0.6408], ["H", "1a", 0.6105, 0.8208, 0.5472], ["H", "1a", 0.7019, 0.2755, 0.9452], ["H", "1a", 0.734, 0.6094, 0.0418], ["H", "1a", 0.6957, 0.9113, 0.2912], ["H", "1a", 0.8421, 0.694, 0.5361], ["H", "1a", 0.9329, 0.8665, 0.676], ["H", "1a", 0.9511, 0.1958, 0.3558]], "relaxed_in": "r²SCAN+rVV10", "starting_structure": "a measured one from the Crystallography Open Database"}, "ground_state": {"method": "r²SCAN+rVV10", "program": "dft", "energy_above_hull_meV_per_atom": 85, "magnetic_order": "none"}, "notes_on_the_results": {"notes": ["Every transition is moved up by 1.31 eV, which makes the least direct gap 6.86 eV, as in HSE06. The band gap in HSE06 is 6.84 eV, and without phonons nothing is absorbed between the two.", "The transition across r²SCAN+rVV10's least direct gap, at the zone-boundary point k = (−0.5, 0.5, 0.5), is weak: its Kane energy 2|p|²/m is 0.06 eV, as a mean over polarisations. The first transition at that point whose mean Kane energy is 1 eV or more lies 1.43 eV higher.", "Some polarisation reaches 1 per μm at 6.87 eV, and at 7.08 eV all of them do, a spread of 0.21 eV. The first polarisation lies at 19° from a and the last at 23° from c, 83° apart.", "Up to 14 eV, the mean ε₂, smoothed, has peaks of 3.3 at 8.3 eV, 1.8 at 10.2 eV and 2.4 at 11.8 eV."]}, "run_times": {"this_property": ["HSE06 single point with band energies (38 atoms, 20 k-points, bands at 9 k-points): 47 s on 16 vCPUs (AMD EPYC).", "r²SCAN+rVV10 single point with independent-particle optics, 2 runs (38 atoms, 60 k-points): 23 s (1 k-point for the optics, 62 empty bands) and 4.0 min (87 empty bands) on 16 vCPUs (AMD EPYC).", "Together these used 82 vCPU-minutes."]}}